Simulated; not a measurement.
{"fragment": "SiH2I2", "formula": "SiH2I2", "covered_by": "CO*, 9 in the cell, or 7.8 a nm²", "face": "NiSi₂(111)", "about": "Part of a network of reactions for the thermal atomic layer deposition of NiSi2 on itself. The slab was cut from the crystal at rev-vdW-DF2's lattice (a = 5.437 Å), and is 10.9 Å thick, with its lowest 50% of atoms held and Si outermost. In rev-vdW-DF2 it had the lowest surface energy of 18 endings of 9 low-index faces that aren't polar, each in its smallest cell, at chemical potentials midway between those of the film's equilibria with its two neighbouring solids. In rev-vdW-DF2's tests of this slab with Cl, CO and an adatom, a finer k-mesh than the energies' moved an energy of adsorption by up to 0.02 eV (2.5%), a wider cell (where the site was the same) by 0.009 eV (1.1%), and more held layers by 0.01 eV (1.2%), where the percentages are of those energies' mean size.", "method": "Plane-wave PAW DFT in our DFT code. rev-vdW-DF2 made the structures and vibrations, from starts that learned potentials proposed, and r²SCAN+rVV10, optB88-vdW and RPBE are single points on those structures. optB88-vdW is close kin to rev-vdW-DF2, so their agreement shows little. RPBE has no dispersion, so it binds large fragments too weakly, to the slab and to each other. A star marks what is adsorbed. Energies are electronic, with no zero-point energy unless they say so. PET-MAD ran with D3 dispersion. The slab is Ni36Si72, with its lowest 54 atoms held, in a cell of 1.15 nm² by 30 Å, with a dipole correction. Its k-mesh is 2×2 shifted for structures and 3×3 shifted for energies, which are extrapolated from a Gaussian smearing of 0.2 eV. Each energy had a search for lower electronic states. rev-vdW-DF2's also tested for a magnet, and the other methods have spin only where it found one. In a bond or a structure the slab's atoms are marked (s) and the layer's (l), and z is from the slab's highest atom under the layer alone. Atoms count as bonded within 1.22 times the sum of their covalent radii plus 0.1 Å, and hollows of different stacking aren't told apart. Wavenumbers are with the slab held still, so by the reduced mass the stretch of a bond to one of its atoms is too low, by up to about half where that atom is much the lighter. The layer is held still too, so the stretch of a heavy atom's bond to one of its light atoms can be several times too low. The layer's copies are spectators, and whatever the equation names is added to them. Every structure has that same count, which stay whole on the slab but are arranged anew, and its energy is taken against the layer alone, as its own search arranged it, which needn't be the lowest way. What is added can squeeze the spectators into the rest of a small cell, which can cost more than on a wide face at this coverage. Only a metal atom that is added, bare or in a complex, may bond to spectators, and not if one of its ligands is their like. Any other bond to one counts as another species, and so as another step. Whether such a layer would form, or last at a process's temperature, isn't tested here.", "the_layer_alone_in_rev-vdW-DF2": {"copies_by_their_bonds": {"C to 1 Si": 5, "C to 1 Ni and 1 Si": 4}}, "known_errors": ["Against 9 binding energies of H, O and small molecules on Ru, Rh and Ir, derived from measurements, the mean absolute error was 0.33 eV (29% of the mean size) in rev-vdW-DF2, 0.49 (43%) in r²SCAN+rVV10, 0.33 (29%) in optB88-vdW and 0.29 (25%) in RPBE. In rev-vdW-DF2, all of them were too strong. RPBE's error is mostly that of NH₃ and two alkanes, which it binds too weakly or not at all. In rev-vdW-DF2, 7 differences between them of over 0.2 eV (0.61 on average) were 25% off, and 100% had the right sign. So rev-vdW-DF2 missed our pass mark (0.2 eV and 25%, with differences under 50% off and 85% right in sign). Trends between faces are barely tested. No measured case had a halogen, a precursor or a large ligand, or was on Mo or a compound.", "That check is of clean faces. Among spectators only two values were checked, water's binding among O on Ru and CO's barrier to burning among O on Rh (with 0.44 of a layer, against the measured 0.5), and the mean absolute error was 0.18 eV (20% of the mean size) in rev-vdW-DF2, 0.33 (37%) in r²SCAN+rVV10, 0.18 (21%) in optB88-vdW and 0.27 (30%) in RPBE. These are too few for a pass.", "A lower arrangement may exist. A fragment that is no step's reactant has seldom had such a start.", "Of 161 random states and tops on covered faces, a search twice as long from another seed found one lower by over 0.1 eV for 29 (18%), by 1.12 eV at most, and only a higher one for 25. It found one for 1 of the 2 that had none.", "In 14 random cases with no spin in the narrower cells, VASP's r²SCAN+rVV10 gave the saddles' heights over their two ends within 0.008 eV of this program's on average (1.0% of their mean size), and 0.04 eV at worst."], "search": "The learned potential PET-MAD relaxed 112 starts, and then 64 changes to the lowest. The starts brought the free molecule down onto the layer or into a hole in it, or took its poses from the clean face, so a lower form may lie behind a barrier. Some were set aside, as two spectators came within bonding distance (41 starts); a spectator rose out of contact with the slab (1 start). Another learned potential relaxed the lowest again. DFT relaxed 4 of the proposed structures.", "reaction": "SiH2I2(g) → SiH2I2*", "its_energy_eV": {"covered": {"rev-vdW-DF2": -0.49, "r²SCAN+rVV10": -0.51, "optB88-vdW": -0.65, "RPBE": 0.31, "range": "0.96 eV, 196% of their mean size (0.16 eV without RPBE)", "signs": "differ, but only by RPBE's"}, "clean": {"rev-vdW-DF2": -0.54, "r²SCAN+rVV10": -0.54, "optB88-vdW": -0.65, "RPBE": 0.25}}, "rise_from_the_clean_face_eV": {"rev-vdW-DF2": 0.05, "r²SCAN+rVV10": 0.03, "optB88-vdW": -0.01, "RPBE": 0.06, "range": "0.07 eV, of values near zero (0.06 eV without RPBE)", "signs": "too near zero to tell"}, "in_rev-vdW-DF2": {"bonded": "it lies clear of the slab", "bonded_on_the_clean_face": "no bond to the slab", "bonds_to_the_slab_Å": "none, and the nearest contact is 2.89 Å", "own_bonds_Å": {"I1–Si2": 2.44, "Si2–H3": 1.49, "Si2–H4": 1.49, "Si2–I5": 2.46}, "bader_charge_e": 0.07, "bader_charges_e": {"I1": -0.48, "Si2": 2.28, "H3": -0.63, "H4": -0.61, "I5": -0.48}, "work_function_eV": {"the_layer_alone": 5.42, "with_it": 5.26}, "wavenumbers_cm-1": "13 20 21 27 28 60 82 313 378 471 637 756 890 2135 2188", "to_the_nearest_spectators_Å": ["H3–O(l) 3.28", "I5–O(l) 3.59", "I5–O(l) 3.62"], "structure_Å": "I1 0.00 0.00 4.71; Si2 -1.29 1.97 4.08; H3 -0.83 2.46 2.75; H4 -1.14 3.03 5.12; I5 -3.68 1.43 3.86; O(l) 0.32 5.46 2.08; O(l) -5.75 4.10 2.63; O(l) -7.05 1.24 2.57"}, "doubts": ["Some of these results are doubtful; see the notes after them."], "notes_on_the_results": {"doubts": ["SiH2I2*, with the layer, moves an atom of the slab by about 1.12 Å, so it doesn't simply lie on the face as that was cut.", "The layer itself may not last. In rev-vdW-DF2 a structure of it in which two copies came within bonding distance lay 0.56 eV lower, and was set aside."]}, "run_times": ["a search for a fragment's layers with the learned potential PET-MAD (144 atoms): 4,482 s on 16 vCPUs (AMD EPYC).", "anneals by molecular dynamics, and relaxations with a learned potential, and not DFT (126 atoms): 130 s on one shared H100.", "relaxations with a learned potential, and not DFT, 2 runs (126 to 131 atoms): 2 to 5 s each on one shared H100.", "rev-vdW-DF2 relaxation of a slab in our DFT code, 9 runs (126 to 131 atoms): 281 to 500 s each on 16 vCPUs (AMD EPYC, Intel Xeon).", "rev-vdW-DF2 single point on a slab in our DFT code, with a search for lower electronic states, 6 runs (126 to 131 atoms): 54 to 514 s each on 16 vCPUs (AMD EPYC, Intel Xeon).", "a search for a fragment's poses with the learned potential PET-MAD (113 atoms): 579 s on 16 vCPUs (AMD EPYC).", "a search for a fragment's poses among spectators with the learned potential PET-MAD (131 atoms): 1,263 s on 16 vCPUs (Intel Xeon).", "r²SCAN+rVV10 single point on a slab in our DFT code, with a search for lower electronic states, 3 runs (126 to 131 atoms): 183 to 349 s each on 16 vCPUs (AMD EPYC, Intel Xeon).", "optB88-vdW single point on a slab in our DFT code, with a search for lower electronic states, 3 runs (126 to 131 atoms): 104 to 225 s each on 16 vCPUs (AMD EPYC, Intel Xeon).", "RPBE single point on a slab in our DFT code, with a search for lower electronic states, 3 runs (126 to 131 atoms): 49 to 95 s each on 16 vCPUs (AMD EPYC, Intel Xeon).", "rev-vdW-DF2 force constants of an adsorbate by finite differences in our DFT code (131 atoms): 1,054 s on 16 vCPUs (Intel Xeon)."]}